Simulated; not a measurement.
{"formula": "Sc3InN", "space_group": "Pm-3m", "property": "a calculation that gave no result", "of": {"calculation": "a core-hole calculation", "settings": {"element": "Sc", "functional": "hse06"}}, "method": {"name": "a core-hole calculation in HSE06, for the crystal as relaxed in r²SCAN", "program": "dft"}, "structure": {"cell": {"a": 4.455}, "sites": [["Sc", "3c", 0, 0.5, 0.5], ["In", "1a", 0, 0, 0], ["N", "1b", 0.5, 0.5, 0.5]], "relaxed_in": "r²SCAN", "starting_structure": "a measured one from the Crystallography Open Database"}, "ground_state": {"method": "r²SCAN", "program": "dft", "energy_above_hull_meV_per_atom": 0, "magnetic_order": "none"}, "notes_on_the_results": {"notes": ["The DFT code gave no binding energy, since with the hole the supercell's moments or occupations changed by more than it allows for a hole."]}, "run_times": {"this_calculation": ["HSE06 single point (5 atoms, 256 k-points): 19 s on 16 vCPUs (AMD EPYC).", "HSE06 ΔSCF core-level binding energy from a ground state and a spin-polarised core-hole run, with its final state rejected (40 atoms, 32 k-points): 14 min on 32 vCPUs (AMD EPYC).", "Together these used 7.3 vCPU-hours."]}}